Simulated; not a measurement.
{"formula": "SrGa2SiO6", "space_group": "C2/c", "property": "dielectric response", "method": {"name": "r²SCAN perturbation theory, at 0 K", "program": "dft", "known_error": "In our tests against measurements, in r²SCAN, electronic permittivities of main-group and closed-shell compounds were typically 4% too high (65 crystals)."}, "notes": ["The indices and the reflectance, at normal incidence, hold well below the gap and above the vibrations, and the polarisability is by Clausius and Mossotti's relation. A single permittivity is a mean over directions, and the single index and the reflectance follow from the mean electronic permittivity. The principal indices are listed lowest first, and the birefringence is their spread.", "Tensors have x along a and y in the plane of a and b, and a Born tensor is that of the atom at its site's listed position, with a row for each direction of the field. An element's sites are numbered in the structure's order.", "The listed frequencies are harmonic, at Γ and transverse, with each degenerate set given once, and a negative one is imaginary. Stability away from Γ wasn't calculated.", "The remaining notes are on the crystal's structure and ground state.", "The gap in r²SCAN is typically 20 to 30% too narrow, by our tests."], "caution": "Some of these results are doubtful; see the notes after them.", "values": {"static_permittivity": null, "electronic_permittivity": 2.97, "ionic_permittivity": null, "refractive_index": 1.72, "principal_refractive_indices": [1.694, 1.695, 1.781], "birefringence": 0.086, "reflectance_below_the_gap": 0.071, "electronic_polarisability_Å3_per_formula_unit": 12.9, "static_permittivity_tensor": null, "electronic_permittivity_tensor": [[2.94, 0, -0.13], [0, 2.87, 0], [-0.13, 0, 3.1]], "born_charges_e": [{"site": "Sr", "mean": 2.46, "tensor": [[2.3, 0, -0.22], [0, 2.55, 0], [-0.22, 0, 2.52]]}, {"site": "Ga", "mean": 2.79, "tensor": [[2.86, 0.4, -0.09], [0.03, 2.46, 0.04], [-0.17, -0.18, 3.05]]}, {"site": "Si", "mean": 3.18, "tensor": [[3.17, 0, -0.08], [0, 3.06, 0], [0.18, 0, 3.31]]}, {"site": "O1", "mean": -1.91, "tensor": [[-1.51, -0.46, -0.12], [-0.38, -2.0, -0.73], [-0.07, -0.64, -2.21]]}, {"site": "O2", "mean": -1.9, "tensor": [[-2.42, 0.44, -0.04], [0.53, -1.65, 0.07], [-0.16, 0.14, -1.64]]}, {"site": "O3", "mean": -1.8, "tensor": [[-1.67, -0.03, 0.4], [0.15, -1.62, -0.52], [0.42, -0.28, -2.11]]}], "infrared_active_frequencies_cm-1": [76, 106, 125, 152, 192, 214, 218, 226, 240, 255, 259, 297, 316, 389, 418, 437, 446, 493, 494, 532, 614, 702, 717, 945, 953, 1009, 1054], "permittivity_that_each_adds": null, "other_optical_frequencies_cm-1": [-36, 84, 85, 100, 125, 138, 148, 170, 182, 216, 249, 251, 273, 299, 306, 325, 394, 415, 459, 459, 472, 507, 592, 644, 706, 717, 926, 951, 1001, 1047], "highest_polar_longitudinal_frequency_cm-1": 1106}, "structure": {"cell": {"a": 10.844, "b": 9.171, "c": 6.293, "beta": 119.79}, "sites": [["Sr", "4e", 0, 0.1854, 0.25], ["Ga", "8f", 0.2015, 0.4411, 0.1553], ["Si", "4e", 0, 0.8126, 0.25], ["O", "8f", 0.0969, 0.2784, 0.9961], ["O", "8f", 0.1022, 0.0854, 0.691], ["O", "8f", 0.1717, 0.4245, 0.4202]], "relaxed_in": "r²SCAN", "starting_structure": "a calculated one from the Alexandria database"}, "ground_state": {"method": "r²SCAN", "program": "dft", "energy_above_hull_meV_per_atom": 60, "magnetic_order": "none"}, "notes_on_the_results": {"notes": ["The static permittivity is too unsure to count as a result. A vibration at Γ is imaginary, at 36i cm⁻¹, so in r²SCAN the crystal would distort, unless zero-point motion or heat holds it. The ions' response holds only at a minimum. Moving the atoms along the vibration at 36i cm⁻¹ would lower the space group to P-1. As calculated, the static permittivity would be 7.50 along b, and from 6.66 to 12.7 in the plane of a and c, with a mean of 8.94.", "The lowest optical vibration's kinetic energy is 55% Sr and 35% O, and the highest one's 69% O and 31% Si.", "By site, the lowest vibration's kinetic energy is 55% Sr, 16% O3 and 14% O2.", "The structure's symmetry forbids piezoelectricity."]}, "run_times": {"this_property": ["r²SCAN DFPT Γ-point phonons, permittivity and Born charges with their ground state (20 atoms, 36 k-points, further k-points of its own for the field's response): 44 s on 16 vCPUs (Intel Xeon)."]}}